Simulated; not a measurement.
{"formula": "MnPdPtIn", "space_group": "I-4m2", "property": "magnetic ground state among collinear orders", "method": {"name": "r²SCAN", "program": "dft", "known_error": "On metals of V to Ni other than oxides and halides in our tests, it told rightly whether a magnet has a net moment or is an antiferromagnet in 82 of 96, made strong magnets' net moments 14% too large on average, and gave moments to 13 of 22 that have no magnetic order. Its competing phases and elements may have used any of our builds. Put on one zero, their energies agreed within 0.13 meV per atom in nine of ten, but about one magnetic run in fifty ended in another state."}, "notes": ["The moments are spins alone, and a site's is that within a sphere whose radius is about 0.4 of its atom's shortest bond.", "The values with spin–orbit coupling rest on a further run, with no atom moved and the spins started along c. All the others leave it out.", "Plain r²SCAN's moments in the antiferromagnetic metals that we tested were about right where the measured ones are large, but 1 to 2 μB too high where those are about 2 μB or less. Plain r²SCAN also gives moments, small or large, to many metals that have no magnetic order."], "caution": "Some of these results are doubtful; see the notes after them.", "values": {"magnetic_order": "antiferromagnetic", "kind_of_order_is_decided_in_this_method": true, "net_moment_μB_per_formula_unit": 0.0, "site_moments_μB": {"Mn": [4.2, -4.2]}, "with_spin_orbit": {"sizes_of_spin_moments_μB": {"Mn": 4.18}}, "without_it_on_the_same_k_points": {"sizes_of_spin_moments_μB": {"Mn": 4.19}}, "list_of_orders": [{"order": "the ground state's order (spins opposed in 2/3 of the Mn–Mn pairs at 4.51 Å and 1/3 at 6.38 Å)", "energy_meV_per_magnetic_atom": -11.0}, {"order": "spins opposed in half of the Mn–Mn pairs at 4.51 Å and all at 6.38 Å", "energy_meV_per_magnetic_atom": -5.0}, {"order": "parallel spins", "energy_meV_per_magnetic_atom": 0}, {"order": "spins opposed in 2/3 of the Mn–Mn pairs at 4.51 Å and none at 6.38 Å", "energy_meV_per_magnetic_atom": 19.4}]}, "structure": {"cell": {"a": 4.66, "c": 5.991}, "sites": [["Mn", "2a", 0, 0, 0], ["Pd", "2c", 0, 0.5, 0.25], ["Pt", "2d", 0, 0.5, 0.75], ["In", "2b", 0, 0, 0.5]], "relaxed_in": "r²SCAN", "starting_structure": "a calculated one from the Alexandria database"}, "ground_state": {"method": "r²SCAN", "program": "dft", "energy_above_hull_meV_per_atom": 59}, "notes_on_the_results": {"notes": ["By their coarse meshes of k-points, the list's energies can be several meV off.", "The crystal's relaxation began in space group F-43m with 4 atoms in the primitive cell, and didn't keep that symmetry.", "Spins are opposed in half of the Mn–Mn pairs at 4.45 Å and in all at 4.66 Å. The spins form (111) layers 1.4 Å apart, two up and two down. In the usual cubic axes of the undistorted crystal, they are (210) layers.", "This is the lowest state found from four collinear starts. The list's distances and energies, per Mn, are from rougher runs with fewer k-points, on the structure relaxed from parallel spins. With the two compared states relaxed and with the full k-points, this state lies 11.4 meV per Mn below parallel spins.", "By our own fit to the orders' energies, the couplings compete. So a non-collinear order, which this search leaves out, is likely to be lower."]}}